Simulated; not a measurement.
{"formula": "CaHfV2O8", "space_group": "I-4m2", "property": "electronic permittivity and Born charges", "method": {"name": "HSE06 perturbation theory, with the ions held, on the structure from r²SCAN", "program": "dft", "known_error": "In our tests of HSE06 on 19 crystals without moments, the electronic permittivity was typically 2% from the measured one, and at worst 35% too low."}, "notes": ["The indices and the reflectance, at normal incidence, hold well below the gap and above the vibrations, and the polarisability is by Clausius and Mossotti's relation. A single permittivity is a mean over directions, and the single index and the reflectance follow from the mean electronic permittivity. The principal indices are listed lowest first, and the birefringence is their spread.", "Tensors have x along a and y in the plane of a and b, and a Born tensor is that of the atom at its site's listed position, with a row for each direction of the field. An element's sites are numbered in the structure's order.", "The structure's stability wasn't tested in HSE06.", "The values leave out spin–orbit coupling.", "The remaining notes are on the crystal's structure and ground state.", "In our tests on thirteen oxides of pentavalent V, the gap in r²SCAN was from 13% narrower than the measured one to 30% wider, and more often wider."], "structure": {"cell": {"a": 6.985, "c": 6.128}, "sites": [["Ca", "2a", 0, 0, 0], ["Hf", "2c", 0, 0.5, 0.25], ["V", "2b", 0, 0, 0.5], ["V", "2d", 0, 0.5, 0.75], ["O", "8i", 0.1978, 0, 0.6646], ["O", "8i", 0.3219, 0, 0.06]], "relaxed_in": "r²SCAN", "starting_structure": "a calculated one from the Alexandria database"}, "values": {"electronic_permittivity": 4.05, "refractive_index": 2.01, "principal_refractive_indices": [1.946, 1.946, 2.141], "birefringence": 0.195, "reflectance_below_the_gap": 0.113, "electronic_polarisability_Å3_per_formula_unit": 18.0, "electronic_permittivity_tensor": [[3.79, 0, 0], [0, 3.79, 0], [0, 0, 4.58]], "born_charges_e": [{"site": "Ca", "mean": 2.67, "tensor": [[2.64, 0, 0], [0, 2.64, 0], [0, 0, 2.75]]}, {"site": "Hf", "mean": 6.12, "tensor": [[5.67, 0, 0], [0, 5.67, 0], [0, 0, 7.04]]}, {"site": "V1", "mean": 4.34, "tensor": [[4.43, 0, 0], [0, 4.43, 0], [0, 0, 4.16]]}, {"site": "V2", "mean": 3.98, "tensor": [[2.98, 0, 0], [0, 2.98, 0], [0, 0, 6.0]]}, {"site": "O1", "mean": -2.25, "tensor": [[-3.9, 0, -1.6], [0, -0.81, 0], [-1.39, 0, -2.04]]}, {"site": "O2", "mean": -2.03, "tensor": [[-2.26, 0, -0.86], [0, -0.9, 0], [-0.98, 0, -2.95]]}]}, "ground_state": {"method": "r²SCAN", "program": "dft", "energy_above_hull_meV_per_atom": 5, "magnetic_order": "none"}, "run_times": {"this_property": ["HSE06 single point (12 atoms, 3×3×3 k-mesh): 7 s on 16 vCPUs (AMD EPYC).", "HSE06 DFPT permittivity and Born charges with their ground state (12 atoms, 3×3×3 k-mesh, further k-points of its own for the field's response): 56 s on 16 vCPUs (Intel Xeon).", "Together these used 17 vCPU-minutes."]}}